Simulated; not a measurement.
{"formula": "TmPt2Si", "space_group": "Pnma", "property": "electron–phonon coupling and superconductivity", "method": {"name": "Harmonic phonons and their coupling to the electrons by linear response in r²SCAN, without spin–orbit coupling, and then the isotropic Eliashberg equations, with an assumed μ* of 0.13, the conventional value (arXiv:cond-mat/9604124), which we take at the phonons' root mean square energy", "program": "our DFT code", "known_error": "In our tests on 39 superconductors it gave 0.3 to 5.5 times the measured transition temperature, and typically 1.3 times, on 20 its λ was typically 1.5 times the value inferred from experiment, and a few metals that hardly superconduct, or don't, got transitions of up to 12 K, but no crystal in those tests has 4f moments."}, "notes": ["The mesh of phonons stands for a supercell 13 Å wide. The electrons' smearing of 0.4 eV, with which the phonons were calculated, can hide a weak charge-density wave. For the sums over the Fermi surface, the phonons and their coupling were interpolated onto a much denser mesh.", "With an eighth of the points on the mesh for the Fermi surface, λ comes out within 1%, and the transition within 0.1 K. The full mesh's density of states is within 3% of the converged one. The phonons' own mesh wasn't refined. At q = (0.5, 0, 0), q = (0.5, 0, 0.5), q = (0.5, 0.5, 0) and q = (0.5, 0.5, 0.5) in the reciprocal axes of the cell that is given, where a distortion would double the primitive cell, the phonons are merely interpolated, so an instability there could be missed.", "The 4f moments of Tm, which would break the pairs and could remove any transition, are left out. Spin–orbit coupling is left out, which may matter with Pt.", "Our own script gets the gap at 0 K, which is Δ and not 2Δ, from the isotropic transition by Mitrović's fit, the coherence length from that gap, and the penetration depth from λ and the plasma energy, as means over directions for a crystal without defects.", "The remaining notes are on the crystal's structure and ground state.", "Tm is calculated as trivalent, with its 4f electrons held in the core, so their moment and levels are left out. Its PAW file is pslibrary's, regenerated with an added f projector that was set by agreement with VASP.", "The ground state's values with spin–orbit coupling are our DFT code's without it, plus the changes that VASP finds in r²SCAN, since our DFT code can't add it with our PAW files that hold 4f electrons in the core."], "caution": "Some of these results are doubtful; see the notes after them.", "values": {"electron_phonon_coupling_lambda": 0.42, "lambda_by_the_element_that_moves": {"Tm": 0.1, "Pt": 0.25, "Si": 0.06}, "three_lowest_branches_share_of_lambda_percent": 24, "most_strongly_coupled_share_of_the_zone_that_gives_half_of_lambda_percent": 43, "superconducting_temperature_without_4f_moments_K": 0.28, "superconducting_temperature_at_other_mu_star_without_4f_moments_K": {"0.10": 0.6, "0.16": 0.11}, "superconducting_temperature_anisotropic_without_4f_moments_K": 0.3, "superconducting_temperature_by_mcmillans_formula_without_4f_moments_K": 0.33, "superconducting_temperature_by_allen_and_dynes_formula_without_4f_moments_K": 0.34, "superconducting_gap_without_4f_moments_meV": 0.043, "london_penetration_depth_without_4f_moments_nm": 78, "coherence_length_without_4f_moments_nm": 1400, "sommerfeld_coefficient_with_phonon_enhancement_mJ_per_K2_per_mol_of_formula_units": 4.7, "states_of_both_spins_at_fermi_level_per_eV_per_atom": 0.35, "plasma_energy_eV": 3.0, "root_mean_square_fermi_speed_1e6_m_per_s": 0.41, "coupling_weighted_logarithmic_mean_phonon_energy_meV": 11, "coupling_weighted_root_mean_square_phonon_energy_meV": 18, "lambda_times_mean_square_phonon_energy_meV2": 140, "phonon_energy_below_which_half_of_lambda_lies_meV": 10, "highest_phonon_energy_meV": 46}, "structure": {"cell": {"a": 7.198, "b": 6.916, "c": 5.456}, "sites": [["Tm", "4c", 0.0258, 0.25, 0.1374], ["Pt", "8d", 0.1829, 0.0503, 0.5904], ["Si", "4c", 0.3802, 0.25, 0.8641]], "relaxed_in": "r²SCAN", "starting_structure": "a calculated one from the Materials Project"}, "ground_state": {"method": "r²SCAN", "program": "our DFT code", "energy_above_hull_meV_per_atom": 0, "magnetic_order_without_4f_moments": "none"}, "notes_on_the_results": {"notes": ["The anisotropic transition temperature is from equations that let the gap vary over the Fermi surface, and follow the density of states away from the Fermi level. At a quarter of that temperature, the middle 90% of the states at the Fermi level have gaps of 0.039 to 0.052 meV, a spread of 30% of their mean. With a transition under 1 K, that spread is unsure, and isn't among the values."]}, "run_times": {"this_property": ["Our DFT code, r²SCAN single point (16 atoms, 48 k-points): 16 s on 4 vCPUs (Intel Xeon).", "Our DFT code, r²SCAN single point (16 atoms, 350 k-points): 25 s on 16 vCPUs (Intel Xeon).", "Our DFT code, r²SCAN relaxation (16 atoms, 160 k-points, 3 steps): 7 s on 16 vCPUs (AMD EPYC).", "Our DFT code, r²SCAN DFPT electron–phonon coupling with its ground state, Boltzmann resistivity and Eliashberg equations (16 atoms, 216 k-points, 8-point q-mesh, 4,096-point fine k- and q-mesh): 3.1 h on 60 vCPUs (Intel Xeon).", "Together these used 186 vCPU-hours."]}}